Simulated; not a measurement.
{"material": "Pm-3m RuAl(110) on Fd-3m LaRu₂(110)", "family": "joints between two conductors", "design": {"substrate": "LaRu2", "film": "RuAl", "fit": 1}, "method": "One abrupt interface between two stoichiometric slabs in vacuum, at 0 K, with the film strained to the substrate. Indices are on the axes of each space group's standard setting. Each crystal was relaxed beforehand in r²SCAN+rVV10 in VASP. The learned potential PET-MAD ranked its faces and endings, and with D3 chose the arrangement, and but for magnetic metals and some other magnets set the film's thinning and inner displacements and each slab's far face, which DFT holds as they are. r²SCAN+rVV10 in our DFT code (PAW, 480 eV, dipole correction) relaxed up to 6 Å on each side of the interface, and the same atoms of each slab alone, for up to three pairs of endings. The values are those of the pair with the highest work of separation less the cost of its two cuts, which is the potential's less what the bare slabs gain in DFT.", "check_against_measurements": {"summary": "The works were compared with published values for 30 pairs. The 6 pairs of solid elements, whose values rest on estimated surface energies, were 0.27 J/m² off (root mean square), but the 24 of a metal on a carbide, nitride or boride, mostly measured as liquid drops and then raised by 28% (the median by which the solid metals' calculated surface energies exceed their liquids' measured surface tensions), were 1.3 J/m² too high on average, and their differences hardly beat predicting none (1.15 against 1.26 J/m²). The work functions of 41 faces, nearly all of elements, were 0.31 eV off, and 0.11 eV too low on average. Works between other compounds, and the distance, are unchecked. About a fifth of the library was added after this comparison: most of its magnets, ordered alloys and semimetals, every crystal of over 24 atoms, and those with Pr, Nd or a noble gas.", "properties": {"work of separation": {"bar": "missed, with an error in a change of 1.18 J/m², against a bar of 0.45 and 1.44 for predicting no change", "least_change_taken_as_resolved": "1.45 J/m²"}, "contact potential": {"bar": "missed, with an error in a change of 0.41 eV, against a bar of 0.30 and 0.82 for predicting no change", "least_change_taken_as_resolved": "0.45 eV"}}}, "warnings": ["Nothing tests how far the two crystals would react in time, or whether this interface could be grown. Other faces, endings or oxygen contents can give very different values."], "substrate": {"formula": "LaRu2", "space_group": "Fd-3m", "lattice_lengths_A": [7.657, 7.657, 7.657], "face": "(110)", "cells_in_the_ending": 1, "outer_planes_before_relaxing": "Ru₂, La₂Ru₂ at 1.4 Å, Ru₂ at 2.7 Å", "on_the_relaxed_bare_face": "each element's outermost atom lies at a depth of 0.0 Å for Ru and 0.5 Å for La", "bare_work_function_eV": 3.72}, "film": {"formula": "RuAl", "space_group": "Pm-3m", "lattice_lengths_A": [2.979, 2.979, 2.979], "face": "(110)", "cells_in_the_ending": 1, "outer_planes_before_relaxing": "RuAl, RuAl at 2.1 Å", "on_the_relaxed_bare_face": "each element's outermost atom lies at a depth of 0.0 Å for Ru and 0.0 Å for Al", "note": "The lattice lengths are the unstrained crystal's, and the bare levels the strained film's.", "bare_work_function_eV": 4.74}, "fit": "3 cells of RuAl(110) on 1 of LaRu₂(110), with [1-11] along [1-10], in 41.5 Å² and 66 atoms; the film is strained by +5.0% and +5.0% in the plane and −3.4% along its normal", "values": {"work_of_separation_J_per_m2": 4.1, "shortest_distance_across_A": 2.39, "contact_potential_eV": 1.01}, "standard_errors": {}, "definitions": {"work_of_separation_J_per_m2": "The energy to part the interface into two relaxed slabs, with the film still strained.", "shortest_distance_across_A": "The shortest distance between an atom of the substrate and one of the film.", "contact_potential_eV": "The film's work function less the substrate's, on the bare faces that join."}, "search": ["the learned potential PET-MAD, with D3's dispersion, relaxed 30 placings of 3 pairs of endings, and has a work of separation of 4.01 J/m² for this one", "LaRu₂ ends, before relaxing and in one cell of its face, in Ru₂, La₂Ru₂ at 1.4 Å, Ru₂ at 2.7 Å", "RuAl ends, before relaxing and in one cell of its face, in RuAl, RuAl at 2.1 Å"], "other_endings": ["in the same DFT with LaRu₂ ending in Ru, La₂Ru₂ at 1.4 Å, Ru₂ at 2.7 Å (the cut goes through a plane of Ru₂, and leaves it partly filled, with Ru), which ranks 0.32 J/m² behind: contact potential +1.44 eV and work of separation 3.76 J/m², with a bare work function of 3.30 eV for LaRu₂ and Ru–Ru nearest across (its joined cell's furthest atom, of Ru, moved 1.05 Å)", "in the same DFT with LaRu₂ ending in La₂Ru₂, Ru₂ at 1.4 Å, La₂Ru₂ at 2.7 Å, which ranks 0.58 J/m² behind: contact potential +1.99 eV and work of separation 3.53 J/m², with a bare work function of 2.74 eV for LaRu₂ and Ru–Ru nearest across (its joined cell's furthest atom, of Ru, moved 0.28 Å)"], "bonding": "shortest distance across 2.39 Å (Al–Ru, the film's atom first); contacts within 1.17 times their covalent radii and 0.7 Å of both atoms' shortest: Al–Ru 14.5 per nm² at 2.39–2.74 Å, Ru–Ru 19.3 per nm² at 2.66–3.12 Å, Ru–La 9.6 per nm² at 3.07–3.14 Å", "structure": {"cell_A": [[5.415, 0.0, 0.0], [0.0, 7.657, 0.0], [0.0, 0.0, 38.4]], "symbols": "La La Ru Ru Ru Ru La La Ru Ru Ru Ru La La Ru Ru Ru Ru La La Ru Ru Ru Ru La La Ru Ru Ru Ru Ru Al Ru Al Ru Al Ru Al Ru Al Ru Al Ru Al Ru Al Ru Al Ru Al Ru Al Ru Al Ru Al Ru Al Ru Al Ru Al Ru Al Ru Al", "substrate_atoms": 30, "positions_from_the_learned_potential_A": [[0.03, 6.19, 7.34], [2.77, 3.38, 7.34], [4.11, 0.99, 7.76], [1.4, 0.95, 7.76], [2.75, 6.73, 8.91], [0.06, 2.86, 8.93], [2.74, 1.96, 10.35], [0.03, 7.61, 10.34], [1.4, 4.79, 10.0], [4.09, 4.78, 10.02], [0.01, 2.92, 11.57], [2.73, 6.65, 11.57], [0.0, 5.74, 12.9], [2.71, 3.83, 12.9], [4.06, 0.96, 12.9], [1.35, 0.96, 12.9], [2.71, 6.7, 14.26], [0.0, 2.87, 14.26], [2.71, 1.86, 15.62], [5.4, 0.0, 15.62], [1.4, 4.74, 15.69], [3.99, 4.73, 15.53], [0.11, 2.86, 16.85], [2.55, 6.8, 16.88], [5.12, 5.95, 18.31], [2.9, 3.54, 18.37], [3.99, 0.9, 18.78], [1.28, 0.91, 18.59], [2.29, 6.19, 19.26], [0.28, 3.3, 19.25], [2.19, 6.02, 31.06], [1.29, 0.91, 31.05], [0.39, 7.29, 29.06], [3.09, 7.29, 29.09], [2.19, 6.01, 27.06], [1.29, 0.91, 27.04], [0.39, 7.28, 25.03], [3.08, 7.27, 25.06], [2.19, 6.04, 23.0], [1.29, 0.91, 23.0], [0.47, 7.39, 20.88], [3.28, 7.39, 21.09], [4.0, 0.91, 31.06], [3.09, 3.46, 31.05], [2.19, 2.19, 29.06], [4.9, 2.19, 29.09], [3.99, 0.91, 27.06], [3.09, 3.46, 27.04], [2.19, 2.2, 25.03], [4.91, 2.21, 25.06], [3.99, 0.91, 23.1], [3.08, 3.47, 22.98], [2.1, 2.09, 20.88], [4.72, 2.09, 21.08], [0.39, 3.46, 31.06], [4.9, 6.02, 31.05], [4.0, 4.74, 29.06], [1.29, 4.74, 29.09], [0.38, 3.46, 27.06], [4.9, 6.01, 27.04], [3.99, 4.74, 25.02], [1.29, 4.74, 25.02], [0.38, 3.43, 23.0], [4.92, 6.01, 22.99], [4.0, 4.74, 20.94], [1.29, 4.74, 21.1]], "relaxed_positions_A": [[0.03, 6.19, 7.34], [2.77, 3.38, 7.34], [4.11, 0.99, 7.76], [1.4, 0.95, 7.76], [2.75, 6.73, 8.91], [0.06, 2.86, 8.93], [2.74, 1.96, 10.35], [0.03, 7.61, 10.34], [1.4, 4.79, 10.0], [4.09, 4.78, 10.02], [0.01, 2.92, 11.57], [2.73, 6.65, 11.57], [0.0, 5.74, 12.9], [2.71, 3.83, 12.9], [4.06, 0.96, 12.9], [1.35, 0.96, 12.9], [2.71, 6.7, 14.26], [0.0, 2.87, 14.26], [2.69, 1.9, 15.57], [5.4, -0.04, 15.56], [1.35, 4.75, 15.55], [4.01, 4.76, 15.53], [0.01, 2.61, 16.85], [2.63, 6.91, 16.87], [5.21, 5.89, 18.23], [2.83, 3.59, 18.26], [4.02, 0.91, 18.72], [1.3, 0.92, 18.64], [2.33, 6.25, 19.24], [0.27, 3.26, 19.23], [2.2, 6.04, 31.08], [1.3, 0.93, 31.06], [0.39, 7.31, 29.07], [3.1, 7.31, 29.1], [2.2, 6.03, 27.08], [1.3, 0.93, 27.06], [0.39, 7.31, 25.02], [3.08, 7.28, 25.06], [2.18, 6.07, 22.98], [1.29, 0.93, 22.97], [0.47, 7.37, 20.86], [3.28, 7.42, 21.08], [4.0, 0.93, 31.08], [3.1, 3.48, 31.06], [2.2, 2.2, 29.07], [4.9, 2.2, 29.1], [4.0, 0.93, 27.08], [3.1, 3.48, 27.06], [2.2, 2.2, 25.02], [4.93, 2.23, 25.06], [4.0, 0.93, 23.09], [3.1, 3.5, 22.97], [2.12, 2.14, 20.87], [4.73, 2.09, 21.08], [0.4, 3.48, 31.08], [4.9, 6.04, 31.06], [4.0, 4.76, 29.07], [1.3, 4.76, 29.1], [0.39, 3.48, 27.08], [4.9, 6.03, 27.06], [4.0, 4.76, 25.02], [1.3, 4.76, 25.01], [0.41, 3.44, 22.98], [4.9, 6.01, 22.97], [4.0, 4.76, 20.89], [1.29, 4.76, 21.07]], "largest_force_eV_per_A": 0.045}, "run_times": ["structure search with the learned potential PET-MAD and D3 (66 atoms): 131 s on 16 vCPUs (Intel Xeon).", "r²SCAN+rVV10 relaxation of a slab in our DFT code, 7 runs (30 to 66 atoms): 19 to 273 s each on 16 vCPUs (AMD EPYC, Intel Xeon).", "r²SCAN+rVV10 single point of a slab in our DFT code, 7 runs (30 to 66 atoms): 14 to 133 s each on 16 vCPUs (AMD EPYC, Intel Xeon)."]}